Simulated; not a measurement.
{"property": "hyperfine couplings of a paramagnetic defect, as ESR and ENDOR would see them", "host": "α-quartz SiO₂", "formula": "SiO2", "defect": "Ga on a site of Si next to Mg on a site of Si", "symbol": "Ga_Si–Mg_Si", "charge": 0, "spin_S": "1/2", "method": "Every coupling is calculated by DFT, and not measured, in the plane-wave PAW program VASP 6.6.1 (a patched build), with the tensors as in Szász, Hornos, Marsman and Gali (Phys. Rev. B 88, 075202). Each is under its method's name: the screened hybrid HSE06; DD-PBE0, an unscreened hybrid with a share of 1/ε∞ = 0.417 of exact exchange (with ε∞ from r²SCAN in our DFT code); the meta-GGA r²SCAN; or the GGA PBEsol. With less exact exchange a trapped carrier tends to spread further. The cell has 144 sites, on r²SCAN's lattice from our DFT code, with the Γ point alone, a cutoff of 405 eV and the PAW files Ga_d_GW, Mg_pv, O and Si_GW. The starting structure and the spin came from an earlier search over sites, shapes and spins, in r²SCAN and HSE06 in our DFT code. HSE06 relaxed it at that spin, aiming at forces under 0.05 eV/Å. Each method was then made self-consistent at that one structure and spin, from HSE06's orbitals. The contact term includes VASP's perturbative term for the core's polarisation at O, which VASP finds with a GGA's potential in every method. It leaves out the frozen core's polarisation at Ga, Mg and Si. The calculation is scalar-relativistic, with no spin–orbit coupling, and so has no g shift and no orbital term. It has no vibrations either. Nuclear spins, moments and abundances are from EasySpin's table, after Stone (IAEA INDC(NDS)-0658 and 0650).", "lab_check": "For nuclei other than transition-metal guests' own, the method passed its check against 73 measured couplings of 45 centres: HSE06's median error in a coupling's size was 7%, with 65 within 30%. DD-PBE0's was 7%, r²SCAN's 10% and PBEsol's 19%. HSE06's median error in 16 measured quadrupole couplings' sizes was 8%, and 58 of 71 centres had the point group of their source's model. Signs weren't checked, and many of the measured values were read from abstracts or from others' tables. Another 8 measured centres have no finished calculation.", "known_error": "In tests in HSE06 on a few centres, the largest coupling of the atom with the most spin changed by up to 7% in a cell twice as large (5 centres, in SiC, AlN, Si₃N₄ and HfO₂), by up to 3% with a higher cutoff and finer grids (9 centres), and by under 1% when relaxed further (10). In the first two of those tests, weaker couplings changed by up to 11% and 6%. All of those were at the Γ point. For five more centres in smaller cells of InGaZnO₄, In₂O₃ and ZnO, three of them at a mean-value point, the higher cutoff and finer grids changed none by over 4%. In narrower gaps the spin reaches further, and the errors are larger: for Se⁺ in Si, in PBEsol, 512 sites on a mesh changed the nearest Si's coupling by about 20%, and a weaker one by over a factor of two. Each PAW file was tested on a few small radicals or free ions, against all-electron X2C in PySCF in the same functional, with the coupling's operator by our own code. Each isotope below has VASP's error in a for the worst test with s-like spin, and for the worst with pure p or d spin, whose a comes from polarisation alone, where there was such a test. Those errors are percentages of the all-electron HSE06 value, and a positive one lies on the side away from zero. With p or d spin, much of r²SCAN's and PBEsol's difference from HSE06 in a is this error in the core's treatment, so b and the atoms' spins compare the functionals more fairly. The field gradients weren't tested in that way. Quadrupole couplings of B, Zn, Ga, Ge and In may be somewhat off. Searching 61 defects again, with three times the random moves, found a lower state at 7 of their 183 stable charges (4%).", "definitions": "Couplings are for H = S·A·I, with the state's whole spin S, and include the sign of the isotope's magnetic moment. The isotropic part a is the contact term. The axial part b is half of the dipolar principal value of largest size, so an axial tensor has a + 2b along its axis and a − b across it. At g = 2, 28.0 MHz splits a line by 1 mT. Vzz is the electric field gradient's principal value of largest size, and η is |Vxx − Vyy|/|Vzz|. In the methods other than HSE06, b and Vzz are from the principal values whose axes lie nearest to HSE06's. An atom's spin is the net spin, in electrons, of all the space that is nearer to it than to any other atom, so a vacancy's is shared among its neighbours. The parts by angular momentum are those within its PAW sphere, which misses much of a diffuse orbital and can take in some of a neighbour's. Places are in Å from the defect's middle. They and the axes are in the Cartesian frame of the primitive cell below. A small v is a vacancy.", "structure_in_HSE06": {"in_words": "One O lies between the sites, with 1 O at 1.33 Å and 1 Mg at 2.13 Å. One Mg lies between the sites, with 4 O at 1.83 to 2.27 Å. One Ga lies between the sites, with 4 O at 1.74 to 2.21 Å. A 4-fold site of Si is empty, 2.50 Å from the O, 2.77 Å from the Mg and 1.18 Å from the Ga. A 4-fold site of Si is empty, 1.33 Å from the O, 1.26 Å from the Mg and 4.19 Å from the Ga. A 2-fold site of O is empty, 1.27 Å from the O, 1.50 Å from the Mg and 2.79 Å from the Ga. A host's atom between the sites, with an empty site beside it, has sometimes just swung aside, with its bonds whole.", "atoms_as_element_x_y_z_spin": ["O -0.24 -0.47 -1.25 0.66", "Mg -1.27 0.98 -0.07 0.00", "Ga 1.83 -0.66 1.63 0.00", "O -1.18 -1.09 -1.96 0.32", "O 1.16 0.93 2.12 0.00", "O 2.79 -0.65 0.18 0.00", "O 0.53 -1.85 1.55 0.00", "O -1.76 1.89 -1.58 0.00", "O -2.35 -0.35 0.62 0.00", "O 3.40 -1.02 3.14 0.00"]}, "spin_on_all_atoms_by_element": {"HSE06": {"Ga": 0.0, "Mg": 0.0, "O": 1.0, "Si": 0.0}, "DD-PBE0": {"Ga": 0.0, "Mg": 0.0, "O": 1.0, "Si": 0.0}, "r²SCAN": {"Ga": 0.0, "Mg": 0.0, "O": 1.0, "Si": 0.0}, "PBEsol": {"Ga": 0.0, "Mg": 0.0, "O": 1.0, "Si": 0.01}}, "isotopes": {"¹⁷O": {"I": "5/2", "γ/2π_MHz/T": -5.774, "Q_barn": -0.0256, "natural_abundance_percent": 0.038, "tests_on_radicals": {"with s-like spin": {"all_electron_a_in_HSE06_MHz": -275, "VASP's_error_percent": {"HSE06": 3, "r²SCAN": 15, "PBEsol": 6}}, "with pure p spin": {"all_electron_a_in_HSE06_MHz": -58.8, "VASP's_error_percent": {"HSE06": 5, "r²SCAN": 69, "PBEsol": 19}}, "VASP's_error_in_b_in_HSE06_percent": 2}}, "²⁵Mg": {"I": "5/2", "γ/2π_MHz/T": -2.608, "Q_barn": 0.199, "natural_abundance_percent": 10.0, "tests_on_radicals": {"with s-like spin": {"all_electron_a_in_HSE06_MHz": -177, "VASP's_error_percent": {"HSE06": 0, "r²SCAN": -6, "PBEsol": 0}}, "VASP's_error_in_b_in_HSE06_percent": 1}}, "⁶⁹Ga": {"I": "3/2", "γ/2π_MHz/T": 10.248, "Q_barn": 0.171, "natural_abundance_percent": 60.108, "tests_on_radicals": {"with s-like spin": {"all_electron_a_in_HSE06_MHz": 1783, "VASP's_error_percent": {"HSE06": -1, "r²SCAN": -3, "PBEsol": 0}}, "with pure p spin": {"all_electron_a_in_HSE06_MHz": -310, "VASP's_error_percent": {"HSE06": 22, "r²SCAN": 31, "PBEsol": 5}}, "VASP's_error_in_b_in_HSE06_percent": -2}}, "²⁹Si": {"I": "1/2", "γ/2π_MHz/T": -8.465, "natural_abundance_percent": 4.6832, "tests_on_radicals": {"with s-like spin": {"all_electron_a_in_HSE06_MHz": -416, "VASP's_error_percent": {"HSE06": 1, "r²SCAN": -5, "PBEsol": 2}}, "with pure p spin": {"all_electron_a_in_HSE06_MHz": -145, "VASP's_error_percent": {"HSE06": 3, "r²SCAN": -15, "PBEsol": 8}}, "VASP's_error_in_b_in_HSE06_percent": -1}}}, "about_the_shells": "No symmetry was imposed on the runs. The approximate point group has those of the crystal's operations that keep the nearby atoms within 0.07 Å (0.2 Å in a flexible network, if its bonds match), and the main spins and their couplings within 15%, in HSE06 or on a mesh if one was run. Spins and tensors are averaged over it, since the supercell and its k-point often have less symmetry than the defect. Where they split like nuclei by more than that, the group found is too low. A shell is the nuclei of one element that lie about as far from the defect's middle and whose principal values match within about 5% of the largest, by symmetry or by chance. Its values are their mean, and its place, neighbours and axis are those of one of them. Only the defect's own atoms, those with the most spin and the most strongly coupled are given, and none that lies nearly as close to the defect's image in the next cell. The values are for one frozen structure, whose spin can be gathered on fewer atoms than ESR finds. A real centre that hops or tunnels between like distortions shows their average, and one on another of the host's sites may differ.", "approximate_point_group": "C1", "shells": [{"nucleus": "¹⁷O", "count": 1, "role": "the defect's own and the one with the most spin in HSE06", "place_Å": "-0.24 -0.47 -1.25", "neighbours": "1 O at 1.33 Å and 1 Mg at 2.13 Å", "spin_on_each_atom": {"HSE06": 0.662, "DD-PBE0": 0.701, "r²SCAN": 0.644, "PBEsol": 0.603}, "spin_in_its_sphere_in_HSE06": {"s": 0.011, "p": 0.55}, "isotropic_a_MHz": {"HSE06": -51.5, "DD-PBE0": -71.1, "r²SCAN": -86.1, "PBEsol": -22.0}, "core's_part_of_a_in_HSE06_MHz": 94.5, "axial_b_MHz": {"HSE06": -114, "DD-PBE0": -120, "r²SCAN": -112, "PBEsol": -102}, "principal_values_in_HSE06_MHz": [-279, 62.9, 61.7], "axis_of_b_in_HSE06": "-0.13 -0.66 0.74", "quadrupole_coupling_eQVzz/h_MHz": {"HSE06": 17.9, "DD-PBE0": 18.5, "r²SCAN": 17.8, "PBEsol": 16.6}, "η_in_HSE06": 0.65}, {"nucleus": "²⁵Mg", "count": 1, "role": "the defect's own", "place_Å": "-1.27 0.98 -0.07", "from_the_nearest_atom_with_the_most_spin_Å": 2.13, "neighbours": "4 O at 1.83 to 2.27 Å", "spin_on_each_atom": {"HSE06": -0.002, "DD-PBE0": -0.003, "r²SCAN": -0.003, "PBEsol": -0.002}, "spin_in_its_sphere_in_HSE06": {"s": -0.001, "p": -0.001}, "isotropic_a_MHz": {"HSE06": 1.8, "DD-PBE0": 1.85, "r²SCAN": 1.98, "PBEsol": 2.01}, "axial_b_MHz": {"HSE06": -0.25, "DD-PBE0": -0.24, "r²SCAN": -0.22, "PBEsol": -0.24}, "principal_values_in_HSE06_MHz": [2.07, 2.02, 1.31], "axis_of_b_in_HSE06": "-0.30 0.74 0.60", "quadrupole_coupling_eQVzz/h_MHz": {"HSE06": -24.2, "DD-PBE0": -24.4, "r²SCAN": -24.3, "PBEsol": -22.9}, "η_in_HSE06": 0.24}, {"nucleus": "⁶⁹Ga", "count": 1, "role": "the defect's own", "place_Å": "1.83 -0.66 1.63", "from_the_nearest_atom_with_the_most_spin_Å": 3.55, "neighbours": "4 O at 1.74 to 2.21 Å", "spin_on_each_atom": {"HSE06": 0.0, "DD-PBE0": 0.0, "r²SCAN": 0.0, "PBEsol": 0.0}, "isotropic_a_MHz": {"HSE06": -0.47, "DD-PBE0": -0.34, "r²SCAN": -0.69, "PBEsol": -0.8}, "axial_b_MHz": {"HSE06": 0.33, "DD-PBE0": 0.34, "r²SCAN": 0.33, "PBEsol": 0.32}, "principal_values_in_HSE06_MHz": [-0.8, -0.8, 0.19], "axis_of_b_in_HSE06": "0.59 0.00 0.80", "quadrupole_coupling_eQVzz/h_MHz": {"HSE06": 72.6, "DD-PBE0": 74.2, "r²SCAN": 70.3, "PBEsol": 69.5}, "η_in_HSE06": 0.24}, {"nucleus": "¹⁷O", "count": 1, "place_Å": "-1.18 -1.09 -1.96", "from_the_nearest_atom_with_the_most_spin_Å": 1.33, "neighbours": "1 O at 1.33 Å and 1 Si at 1.72 Å", "spin_on_each_atom": {"HSE06": 0.317, "DD-PBE0": 0.288, "r²SCAN": 0.324, "PBEsol": 0.34}, "spin_in_its_sphere_in_HSE06": {"s": 0.005, "p": 0.258}, "isotropic_a_MHz": {"HSE06": -30.8, "DD-PBE0": -41.3, "r²SCAN": -44.5, "PBEsol": -12.4}, "core's_part_of_a_in_HSE06_MHz": 46.9, "axial_b_MHz": {"HSE06": -59.4, "DD-PBE0": -56.5, "r²SCAN": -59.7, "PBEsol": -59.7}, "principal_values_in_HSE06_MHz": [-150, 30.9, 26.3], "axis_of_b_in_HSE06": "-0.15 -0.64 0.75", "quadrupole_coupling_eQVzz/h_MHz": {"HSE06": -13.7, "DD-PBE0": -14.4, "r²SCAN": -13.7, "PBEsol": -12.7}, "η_in_HSE06": 0.31}, {"nucleus": "²⁹Si", "count": 1, "place_Å": "-0.32 -2.31 -2.81", "from_the_nearest_atom_with_the_most_spin_Å": 2.42, "neighbours": "4 O at 1.58 to 1.72 Å", "spin_on_each_atom": {"HSE06": 0.002, "DD-PBE0": 0.001, "r²SCAN": 0.002, "PBEsol": 0.004}, "spin_in_its_sphere_in_HSE06": {"s": -0.001, "p": -0.002, "d": 0.002}, "isotropic_a_MHz": {"HSE06": 12.2, "DD-PBE0": 12.6, "r²SCAN": 15.0, "PBEsol": 12.9}, "axial_b_MHz": {"HSE06": -0.65, "DD-PBE0": -0.63, "r²SCAN": -0.59, "PBEsol": -0.62}, "principal_values_in_HSE06_MHz": [13.3, 12.4, 10.9], "axis_of_b_in_HSE06": "-0.11 0.60 0.79"}, {"nucleus": "²⁹Si", "count": 1, "place_Å": "-3.86 -0.20 0.98", "from_the_nearest_atom_with_the_most_spin_Å": 4.26, "neighbours": "4 O at 1.56 to 1.66 Å", "spin_on_each_atom": {"HSE06": 0.0, "DD-PBE0": 0.0, "r²SCAN": 0.0, "PBEsol": 0.0}, "isotropic_a_MHz": {"HSE06": -0.71, "DD-PBE0": -0.48, "r²SCAN": -1.14, "PBEsol": -1.31}, "axial_b_MHz": {"HSE06": -0.26, "DD-PBE0": -0.25, "r²SCAN": -0.29, "PBEsol": -0.31}, "principal_values_in_HSE06_MHz": [-1.24, -0.46, -0.44], "axis_of_b_in_HSE06": "0.83 -0.14 -0.54"}, {"nucleus": "²⁹Si", "count": 1, "place_Å": "-2.81 2.17 -2.69", "from_the_nearest_atom_with_the_most_spin_Å": 3.96, "neighbours": "4 O at 1.56 to 1.64 Å", "spin_on_each_atom": {"HSE06": 0.0, "DD-PBE0": 0.0, "r²SCAN": 0.0, "PBEsol": 0.001}, "isotropic_a_MHz": {"HSE06": -0.17, "DD-PBE0": -0.11, "r²SCAN": -0.08, "PBEsol": 0.2}, "axial_b_MHz": {"HSE06": -0.25, "DD-PBE0": -0.25, "r²SCAN": -0.25, "PBEsol": -0.25}, "principal_values_in_HSE06_MHz": [-0.66, 0.13, 0.03], "axis_of_b_in_HSE06": "-0.61 0.69 -0.39"}, {"nucleus": "²⁹Si", "count": 1, "place_Å": "1.09 -0.20 -4.56", "from_the_nearest_atom_with_the_most_spin_Å": 3.58, "neighbours": "4 O at 1.60 to 1.62 Å", "spin_on_each_atom": {"HSE06": 0.0, "DD-PBE0": 0.0, "r²SCAN": 0.0, "PBEsol": 0.0}, "isotropic_a_MHz": {"HSE06": 0.26, "DD-PBE0": 0.23, "r²SCAN": 0.41, "PBEsol": 0.39}, "axial_b_MHz": {"HSE06": -0.3, "DD-PBE0": -0.31, "r²SCAN": -0.29, "PBEsol": -0.29}, "principal_values_in_HSE06_MHz": [0.6, 0.52, -0.35], "axis_of_b_in_HSE06": "-0.47 -0.11 0.88"}], "agreement_between_methods": {"about": "Each is against HSE06. The overlap is 1 − Σ|s − s′|/Σ(|s| + |s′|) over all atoms, and is 1 where their spins are the same. The counts and the mean are over the shells above that have a principal value of 5 MHz or more in HSE06, and the mean is of the changes' sizes, in the principal value whose axis lies nearest to that of HSE06's largest.", "DD-PBE0": {"overlap_of_the_atoms'_spins": 0.96, "shells_with_the_same_sign_of_a": "3 of 3", "same_strongest_shell": true, "mean_change_in_the_largest_principal_value_percent": 6}, "r²SCAN": {"overlap_of_the_atoms'_spins": 0.98, "shells_with_the_same_sign_of_a": "3 of 3", "same_strongest_shell": true, "mean_change_in_the_largest_principal_value_percent": 14}, "PBEsol": {"overlap_of_the_atoms'_spins": 0.94, "shells_with_the_same_sign_of_a": "3 of 3", "same_strongest_shell": true, "mean_change_in_the_largest_principal_value_percent": 12}}, "host_crystal": {"space_group": "P3_221", "primitive_cell_Å": ["4.9192 0.0000 0.0000", "-2.4596 4.2602 0.0000", "0.0000 0.0000 5.4160"], "supercell_matrix": [[-2, 1, 0], [-2, -3, 0], [2, 1, 2]], "nearest_image_Å": 13}, "run_times": ["a rough start in PBEsol or PBEsol+U, an HSE06 relaxation, and the couplings in HSE06 and then in the three other methods, in VASP (144 atoms): 7,125 s on 16 vCPUs (AMD EPYC)."]}